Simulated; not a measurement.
{"formula": "Hf2InC", "space_group": "P6_3/mmc", "property": "electron–phonon coupling and superconductivity", "method": {"name": "Harmonic phonons and their coupling to the electrons by linear response in r²SCAN, without spin–orbit coupling, and then the isotropic Eliashberg equations, with an assumed μ* of 0.13, the conventional value (arXiv:cond-mat/9604124), which we take at the phonons' root mean square energy", "program": "dft", "known_error": "In our tests on 39 superconductors it gave 0.3 to 5.5 times the measured transition temperature, and typically 1.3 times, on 20 its λ was typically 1.5 times the value inferred from experiment, and a few metals that hardly superconduct, or don't, got transitions of up to 12 K."}, "notes": ["The mesh of phonons stands for a supercell 13 Å wide. The electrons' smearing of 0.4 eV, with which the phonons were calculated, can hide a weak charge-density wave. For the sums over the Fermi surface, the phonons and their coupling were interpolated onto a much denser mesh.", "With an eighth of the points on the mesh for the Fermi surface, λ comes out within 1%. The full mesh's density of states is within 3% of the converged one. The phonons' own mesh wasn't refined. At q = (0, 0, 0.5) and q = (0.5, 0, 0.5) in the reciprocal axes of the cell that is given, where a distortion would double the primitive cell, the phonons are merely interpolated, so an instability there could be missed.", "A transition temperature of zero means that none was found down to 0.1 K."], "values": {"electron_phonon_coupling_lambda": 0.17, "lambda_by_the_element_that_moves": {"Hf": 0.09, "In": 0.05, "C": 0.03}, "three_lowest_branches_share_of_lambda_percent": 14, "most_strongly_coupled_share_of_the_zone_that_gives_half_of_lambda_percent": 38, "superconducting_temperature_K": 0.0, "superconducting_temperature_at_other_mu_star_K": {"0.10": 0, "0.16": 0}, "superconducting_temperature_anisotropic_K": 0.0, "sommerfeld_coefficient_with_phonon_enhancement_mJ_per_K2_per_mol_of_formula_units": 2.6, "states_of_both_spins_at_fermi_level_per_eV_per_atom": 0.24, "plasma_energy_eV": 4.2, "root_mean_square_fermi_speed_1e6_m_per_s": 0.71, "coupling_weighted_logarithmic_mean_phonon_energy_meV": 19, "coupling_weighted_root_mean_square_phonon_energy_meV": 31, "lambda_times_mean_square_phonon_energy_meV2": 170, "phonon_energy_below_which_half_of_lambda_lies_meV": 17, "highest_phonon_energy_meV": 78}, "measured": ["Measured: Sommerfeld coefficient 0.85 mJ/(K²·mol of atoms) (211 MAX phase, low-temperature heat capacity)."], "structure": {"cell": {"a": 3.314, "c": 14.784}, "sites": [["Hf", "4f", "1/3", "2/3", 0.5824], ["In", "2c", "1/3", "2/3", 0.25], ["C", "2a", 0, 0, 0]], "relaxed_in": "r²SCAN", "starting_structure": "a calculated one from the Materials Project"}, "ground_state": {"method": "r²SCAN", "program": "dft", "energy_above_hull_meV_per_atom": 0, "magnetic_order": "none"}, "run_times": {"this_property": ["r²SCAN single point, 2 runs (8 atoms): 3 s (98 k-points) and 17 s (900 k-points) on 4 vCPUs (AMD EPYC).", "r²SCAN relaxation (8 atoms, 363 k-points, 4 steps): 13 s on 4 vCPUs (Intel Xeon 6975P-C).", "r²SCAN DFPT electron–phonon coupling with its ground state, Boltzmann resistivity and Eliashberg equations (8 atoms, 432 k-points, 16-point q-mesh, 3,456-point fine k- and q-mesh): 23 min on 60 vCPUs (Intel Xeon).", "Together these used 23 vCPU-hours."]}}